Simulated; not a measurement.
{"formula": "ZnAlON", "space_group": "Pmc2_1", "property": "point defect", "of": {"defect": "Si on Al's site"}, "method": {"name": "DD-RSH-CAM supercell at one k-point, with the atoms held where r²SCAN left them after a search in PBEsol, and corrected for its size", "program": "VASP 6.6.1, with our DFT code for the band gap and the permittivities, and pydefect 0.10.1 for the correction", "known_error": "Seventeen donors' levels were 0.19 eV from measured ones on average, but the six deeper than 0.1 eV were 0.4 off and the worst 1.7."}, "notes": ["Charges from +1 to −1 were calculated, in a supercell of 64 atoms whose images lie 9.8 Å apart. There, at one mean-value k-point, away from Γ, VASP relaxed eleven defect structures with PBEsol, and then, with r²SCAN, the best at each charge that the defect held. A relaxation stops, often at its first step in the second functional, once it is predicted to gain under 4 meV more in the first or 8 meV in the second, and that gain is counted. One that runs out of steps may have up to 50 meV left. The size correction (after Kumagai and Oba) uses a static permittivity of 8.4 to 10.0 by axis.", "Only the nearest neighbours are listed, so longer bonds may be left out.", "The remaining notes are on the crystal's structure and ground state.", "The gap of an oxide of Zn, Cd, In or tetravalent Sn in r²SCAN is often half the real one."], "caution": "Some of these results are doubtful; see the notes after them.", "values": {"host_band_gap_eV": 4.46, "stable_charges": [1, 0], "transition_levels": [{"charges": "+1/0", "above_valence_band_eV": 4.41, "below_conduction_band_eV": 0.05, "kind": "shallow donor"}]}, "structure": {"cell": {"a": 3.146, "b": 5.514, "c": 5.084}, "sites": [["Zn", "2a", 0, 0.1504, 0], ["Al", "2b", 0.5, 0.3352, 0.4872], ["O", "2b", 0.5, 0.3609, 0.8456], ["N", "2a", 0, 0.1899, 0.3849]], "relaxed_in": "r²SCAN", "starting_structure": "a calculated one from the Open Quantum Materials Database"}, "ground_state": {"method": "r²SCAN", "program": "our DFT code", "energy_above_hull_meV_per_atom": 0, "magnetic_order": "none"}, "notes_on_the_results": {"notes": ["VASP then ran DD-RSH-CAM on three of the defect's structures and on the perfect cell, with the atoms held. Those are the states that were stable in r²SCAN or might become so, and the hybrid hasn't tested any other charge. The valence-band top is the perfect cell's highest level, moved by r²SCAN's step from its k-point to the true top, and the gap of 4.5 eV is DD-RSH-CAM's by our DFT code. DD-RSH-CAM's share of exact exchange falls from 100% at short range to 24% at long range, which is the inverse of the crystal's electronic permittivity, and is half way between at 0.3 Å.", "As the Fermi level rises through the gap, the defect's charge goes from +1 to 0. (+1/0) is shallow: no deeper state of its electron was found, and a hydrogen-like model with a calculated band mass of 0.28 free-electron masses binds it by roughly 0.047 eV. No negative state was found to be stable in the gap.", "Counting from the valence-band top, the study from r²SCAN's energies, in HSE06's gap of 3.4 eV, has (+1/0) shallow, about 0.047 eV from the conduction-band bottom by a hydrogen-like model.", "At a charge of +1, it has 2 O at 1.70 Å and 2 N at 1.72 Å, where Al had 2 O at 1.83 Å and 2 N at 1.84 Å.", "In DD-RSH-CAM some of the charge is in a band at a charge of 0, so that state is left out.", "At a charge of −1 the extra electrons spread widely from each of the search's usual starting structures that settled in PBEsol, whose conduction band lies too low. So four distorted starting structures were relaxed again at a k-point where that band lies 0.81 eV higher. The lowest structure that kept those electrons localised was relaxed in r²SCAN at the usual k-point, and kept them there too.", "These further numbers aren't settled. A state at a charge of 0 isn't counted, since some of the charge is in a band. If it is counted, then by DD-RSH-CAM's own states, at +1, 0 and −1, (+1/0) lies 0.19 eV inside the conduction band. The energy of so spread an electron depends on the cell. At its one k-point, the perfect crystal's lowest empty level lies 1.01 eV above the conduction-band bottom, and the electron gains up to 0.48 eV by exchange with itself.", "A shallow level's depth isn't the hybrid's own, since the model takes its mass and permittivity from the study in r²SCAN. In our tests on nine oxides of Zn, Cd or main-group metals, DD-RSH-CAM's gap was always wider than the measured one, by 0.7 eV on average. So this gap may be too wide, and levels may lie nearer one edge or both than is given."]}, "run_times": {"this_property": ["Our DFT code, r²SCAN DFPT permittivity and Born charges with their ground state (8 atoms, 168 k-points, further k-points of its own for the field's response): 9 s on 16 vCPUs (AMD EPYC).", "Our DFT code, RPA@r²SCAN dielectric matrix at one q-point with its ground state (8 atoms, 4 k-points, 792 empty bands, 150 eV screening cutoff): 19 s on 4 vCPUs (AMD EPYC).", "Our DFT code, DD-RSH-CAM single point (8 atoms, 108 k-points): 30 s on 16 vCPUs (AMD EPYC).", "Our DFT code, DD-RSH-CAM's screened stand-in single point with band energies (8 atoms, 108 k-points, bands at 4 k-points): 52 s on 16 vCPUs (AMD EPYC).", "Our DFT code, r²SCAN single point (8 atoms, 108 k-points): 6 s on 4 vCPUs (AMD EPYC).", "Our DFT code, HSE06 single point with band energies (8 atoms, 108 k-points, bands at 4 k-points): 34 s on 16 vCPUs (AMD EPYC).", "Our DFT code, r²SCAN single point with band energies (8 atoms, 250 k-points, bands at 4 k-points): 9 s on 4 vCPUs (AMD EPYC).", "Our DFT code, r²SCAN DFPT Γ-point phonons, permittivity and Born charges with their ground state (8 atoms, 168 k-points, further k-points of its own for the field's response): 18 s on 16 vCPUs (AMD EPYC).", "pydefect, finite-size charge corrections, 13 runs: 2 to 3 s each on 4 vCPUs (AMD EPYC), summing to 32 s.", "Its runs, timed or not, include those on the perfect crystal, and the semilocal search for the defect's structures."]}}